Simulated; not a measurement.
{"formula": "ZnSnAs2", "space_group": "R3m", "property": "relaxed structure and formation energy", "method": {"name": "r²SCAN+rVV10", "program": "dft", "known_error": "On compounds with a large volume per atom in our tests, it missed measured formation enthalpies by 0.06 eV per atom and volumes by 1.7% on average. Its competing phases and elements may have used one too. Put on one zero, their energies agreed within 0.13 meV per atom in nine of ten, but about one magnetic run in fifty ended in another state."}, "notes": ["A learned potential took the relaxation's first steps, and DFT finished it. No distortion of lower symmetry was looked for, except any that an order of spins or orbitals brings, so the crystal may be unstable against one.", "The values with spin–orbit coupling rest on a further run, with no atom moved. All the others leave it out.", "The hull is built from a list of measured and predicted phases of these elements, in the same method. Most of those were relaxed by a learned potential and then loosely by DFT, which in a few left the potential's cell as it was.", "A label such as As1 counts that element's sites, in the structure's order.", "The relaxed crystal is itself among the listed phases, one from the Materials Project."], "caution": "Some of these results are doubtful; see the notes after them.", "values": {"formation_energy_eV_per_atom": -0.208, "energy_above_hull_meV_per_atom": 41, "cohesive_energy_eV_per_atom": 3.03, "band_gap_eV": 0.0, "states_at_fermi_level_per_eV_per_atom": 0.017, "unenhanced_sommerfeld_coefficient_mJ_per_K2_per_mol_of_atoms": 0.04, "density_g_per_cm3": 5.55, "volume_Å3_per_atom": 24.96, "magnetic_order": "none", "formation_energy_with_spin_orbit_eV_per_atom": -0.207, "band_gap_with_spin_orbit_eV": 0.0, "states_at_fermi_level_with_spin_orbit_per_eV_per_atom": 0.017, "dimensions_of_bonding": 3, "is_polar": true, "nearest_neighbours_Å": {"Zn–As": 2.43, "Sn–As": 2.56}, "neighbours": {"Zn": "4 As (3 at 2.43 and 1 at 2.57 Å) [ZnAs₄, with angles of 100 and 117°]", "Sn": "4 As (1 at 2.56 and 3 at 2.66 Å) [SnAs₄ tetrahedron, angles 102 to 116°]", "As1": "3 Zn at 2.43 Å and 1 Sn at 2.56 Å", "As2": "1 Zn at 2.57 Å and 3 Sn at 2.66 Å"}, "shortest_distances_of_other_pairs_Å": {"Zn–Sn": 3.83}, "lowest_mixture_of_other_formulas": [{"formula": "Sn4As3", "space_group": "R-3m", "share_of_atoms": 0.438, "formation_energy_eV_per_atom": -0.087, "structure_is_from": "the Materials Project"}, {"formula": "ZnAs2", "space_group": "P2_1/c", "share_of_atoms": 0.328, "formation_energy_eV_per_atom": -0.201, "structure_is_from": "the Materials Project"}, {"formula": "Zn3As2", "space_group": "I4_1/acd", "share_of_atoms": 0.234, "formation_energy_eV_per_atom": -0.199, "structure_is_from": "the Materials Project"}], "energy_above_that_mixture_meV_per_atom": -57}, "measured": ["Measured on ZnSnAs2 (sphalerite): band gap 0.7 eV (298 K, high-temperature form, approximate).", "Measured on ZnSnAs2 (I-42d): band gap 0.7 eV (polycrystal, thermal gap from Arrhenius slope of high-temperature conductivity).", "Measured on ZnSnAs2 (chalcopyrite, I-42d): band gap 0.73 eV (at Γ).", "Measured on ZnSnAs2 (chalcopyrite, I-42d): density 5.53 g/cm³ (pycnometric).", "Measured on ZnSnAs2 (I-42d): density 5.53 g/cm³ (298 K, pycnometry).", "Measured on ZnSnAs2 (I-42d): formation enthalpy -58.6 kJ/mol.", "Measured on ZnSnAs2 (I-42d): formation enthalpy -58.6 kJ/mol, or -0.152 eV/atom.", "Measured on ZnSnAs2 (I-42d): volume 25.04 Å³/atom (diffraction)."], "structure": {"cell": {"a": 4.136, "c": 20.218}, "sites": [["Zn", "3a", 0, 0, 0], ["Sn", "3a", 0, 0, 0.4817], ["As", "3a", 0, 0, 0.355], ["As", "3a", 0, 0, 0.873]], "relaxed_in": "r²SCAN+rVV10", "before_relaxation": {"source": "a calculated one from the Alexandria database", "space_group": "R3m", "cell": {"a": 4.208, "c": 20.553}, "sites": [["Zn", "3a", 0, 0, 0], ["Sn", "3a", 0, 0, 0.4817], ["As", "3a", 0, 0, 0.3547], ["As", "3a", 0, 0, 0.8726]]}}, "notes_on_the_results": {"notes": ["The states at the Fermi level are averaged over about 0.1 eV. The mesh of k-points doesn't resolve so few, so they and the Sommerfeld coefficient are only rough.", "Through its 4 As, Zn shares corners with 6 Zn (Zn–As–Zn 117°) and 6 Sn. Through its 4 As, Sn shares corners with 6 Zn and 6 Sn (Sn–As–Sn 102°).", "The formation energy is relative to hcp Zn, grey Sn and grey As.", "The crystal lies 41 meV per atom above another structure of this formula, a measured one (COD 2310651) in space group I-42d. That structure has a formation energy of −0.249 eV per atom and 25.0 Å³ per atom, and is listed with 8 atoms in its primitive cell. On its own mesh of k-points, that structure's gap is 0.4 eV in r²SCAN+rVV10 (a full calculation, which looks between those k-points, may find it up to 1 eV narrower, or closed).", "No moments survive from a start with parallel spins.", "Any gap is under 0.05 eV, as the valence and conduction bands touch or nearly do.", "With spin–orbit coupling any gap is at most 0.05 eV.", "Its bands, in r²SCAN+rVV10, touch or overlap only slightly, and that functional can close a real gap."]}, "run_times": {"relaxation_and_ground_state": ["The learned potential PET-MAD, first guess at the structure, which DFT may not use (4 atoms): 20 s on 4 vCPUs (AMD EPYC).", "r²SCAN+rVV10 single point, 3 runs (4 atoms): from 6 s (392 k-points, light settings) to 13 s (392 k-points, spin-polarised, light settings) on 4 vCPUs (AMD EPYC), summing to 28 s.", "r²SCAN+rVV10 relaxation (4 atoms, 392 k-points, 6 steps): 20 s on 4 vCPUs (AMD EPYC).", "r²SCAN+rVV10 relaxation (4 atoms, 2,048 k-points, 5 steps): 19 s on 16 vCPUs (AMD EPYC).", "r²SCAN+rVV10 single point with band energies, 3 runs (4 atoms, 500 k-points): from 9 s (bands at 15 k-points) to 13 s (bands at 213 k-points) on 4 vCPUs (AMD EPYC), summing to 31 s.", "r²SCAN+rVV10 single point with band energies (4 atoms, 500 k-points, bands at 739 k-points): 13 s on 16 vCPUs (AMD EPYC).", "r²SCAN+rVV10 single point with density of states (4 atoms, 1,372 k-points): 34 s on 4 vCPUs (AMD EPYC).", "r²SCAN+rVV10+SOC single point with density of states (4 atoms, 1,372 k-points): 36 s on 16 vCPUs (AMD EPYC).", "r²SCAN+rVV10+SOC single point with band energies (4 atoms, 1,372 k-points, bands at 10 k-points): 18 s on 16 vCPUs (AMD EPYC).", "Together these used 32 vCPU-minutes."]}}